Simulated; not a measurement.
{"formula": "MgCdTe2", "space_group": "Pmc2_1", "property": "point defect", "of": {"defect": "F on Te's site", "site": ["Te", "2a", 0, 0.1639, 0.6283]}, "method": {"name": "HSE06 supercell at one k-point, with the atoms held where r²SCAN+rVV10 left them after a search in PBEsol, and corrected for its size", "program": "VASP 6.6.1, with our DFT code for the band gap and the permittivities, and pydefect 0.10.1 for the correction", "known_error": "Twenty donors' levels were 0.13 eV from measured ones on average, but the eight deeper than 0.1 eV were 0.3 off and the worst 1.2."}, "notes": ["Charges from +1 to −3 were calculated, in a supercell of 48 atoms whose images lie 10.9 Å apart. There, at one mean-value k-point, away from Γ, VASP relaxed 19 defect structures with PBEsol, and then, with r²SCAN+rVV10, the best at each charge that the defect held. A relaxation stops, often at its first step in the second functional, once it is predicted to gain under 4 meV more in the first or 8 meV in the second, and that gain is counted. One that runs out of steps may have up to 50 meV left. The size correction (after Kumagai and Oba) uses a static permittivity of 8.3 to 8.8 by axis. Of two sites it is on the one that is lowest at a charge of +1, by 0.00 eV in PBEsol. Its other charges were started only there, and on another site its levels may differ.", "Only the nearest neighbours are listed, so longer bonds may be left out.", "The remaining notes are on the crystal's structure and ground state.", "The gap in r²SCAN+rVV10 is typically 20 to 30% too narrow, by our tests.", "With spin–orbit coupling a gap in r²SCAN+rVV10 is usually too narrow, so it needn't be nearer the real one than the gap without."], "caution": "Some of these results are doubtful; see the notes after them.", "values": {"host_band_gap_eV": 2.42, "stable_charges": [1, -1], "transition_levels": [{"charges": "+1/-1", "above_valence_band_eV": 1.73, "below_conduction_band_eV": 0.69}]}, "structure": {"cell": {"a": 4.588, "b": 7.908, "c": 7.498}, "sites": [["Mg", "2a", 0, 0.1665, 0], ["Cd", "2b", 0.5, 0.3332, 0.4986], ["Te", "2a", 0, 0.1639, 0.6283], ["Te", "2b", 0.5, 0.3293, 0.1211]], "relaxed_in": "r²SCAN+rVV10", "starting_structure": "a calculated one from the Alexandria database"}, "ground_state": {"method": "r²SCAN+rVV10", "program": "our DFT code", "energy_above_hull_meV_per_atom": 4, "magnetic_order": "none"}, "notes_on_the_results": {"notes": ["VASP then ran HSE06 on four of the defect's structures and on the perfect cell, with the atoms held. Those are the states that were stable in r²SCAN or might become so, and the hybrid hasn't tested any other charge. The valence-band top is the perfect cell's highest level, moved by r²SCAN's step from its k-point to the true top, and the gap of 2.4 eV is HSE06's by our DFT code. These values leave out spin–orbit coupling, which narrows the ground state's gap by 0.25 eV.", "As the Fermi level rises through the gap, the defect's charge goes from +1 to −1. (+1/−1) lies 1.73 eV above the valence-band top and 0.69 eV below the conduction-band bottom. It takes more than one electron at once (negative U), and there the charge 0 lies 0.43 eV higher.", "Counting from the valence-band top, the study from r²SCAN+rVV10's energies, in the same gap, has (+1/−1) at 1.54 eV.", "At a charge of +1, it has 2 Mg at 1.92 Å, where Te had 2 Mg at 2.79 Å and 2 Cd at 2.83 Å (of which 2 Cd are now 4.22 to 4.24 Å away), and lies 1.0 Å off the site, and 2 Cd atoms have moved 0.7 Å away from the defect's site. At a charge of −1, it has 2 Mg at 1.91 Å, where Te had 2 Mg at 2.79 Å and 2 Cd at 2.83 Å (of which 2 Cd are now 3.28 to 3.44 Å away), and lies 1.3 Å off the site, and one Cd atom has moved 1.1 Å towards the defect's site.", "HSE06 often makes so wide a gap too narrow, by a few tenths of an eV or, in the widest, by over 2 eV, so levels may lie further from one edge or both than is given, and one just inside the true gap may be missed.", "Another form of this crystal is 1 meV per atom lower, so this one may be unstable to a distortion that this supercell can't hold."]}, "run_times": {"this_property": ["Our DFT code, r²SCAN single point, 2 runs (8 atoms): 8 s (45 k-points) and 16 s (144 k-points) on 4 vCPUs (AMD EPYC).", "Our DFT code, r²SCAN single point with band energies, 3 runs (8 atoms): from 9 s (45 k-points, bands at 4 k-points) to 16 s (45 k-points, bands at 48 k-points) on 4 vCPUs (AMD EPYC), summing to 37 s.", "Our DFT code, HSE06 single point with band energies (8 atoms, 45 k-points, bands at 2 k-points): 67 s on 16 vCPUs (AMD EPYC).", "Our DFT code, r²SCAN DFPT Γ-point phonons, permittivity and Born charges with their ground state (8 atoms, 54 k-points, 128-point k-mesh for the density and further k-points of its own for the field's response): 78 s on 16 vCPUs (AMD EPYC).", "pydefect, finite-size charge corrections, 25 runs: 2 to 3 s each on 4 vCPUs, summing to 53 s.", "Its runs, timed or not, include those on the perfect crystal, and the semilocal search for the defect's structures."]}}